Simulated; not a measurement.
{"formula": "Y3PdZn", "space_group": "Fmmm", "property": "plasma frequency and Fermi velocity", "method": {"name": "r²SCAN", "program": "The DFT code and BoltzTraP2 26.3.1", "known_error": "In our tests on 28 metals, its plasma frequencies missed the measured ones by 13% in the median and were mostly too high, most of all in the magnets Fe and FeSn, at 1.7 and 2.6 times the measured."}, "notes": ["BoltzTraP2 interpolated the bands from 993 irreducible k-points. The sums over the Fermi surface are at 300 K, without spin–orbit coupling. The plasma frequency is Drude's, unscreened. All electrons are taken to have one mean free path λ, which isn't calculated. Correlations that make electrons heavier are left out.", "These are the figures of the magnetic order that is given, and can change much with that order."], "caution": "The crystal's structure or ground state is in some doubt; see the notes after the results.", "structure": {"cell": {"a": 6.426, "b": 9.254, "c": 16.42}, "sites": [["Y", "8i", 0, 0, 0.1962], ["Y", "16m", 0, 0.1835, 0.401], ["Pd", "8f", 0.25, 0.25, 0.25], ["Zn", "8g", 0.1893, 0, 0]], "relaxed_in": "r²SCAN", "starting_structure": "a calculated one from the Alexandria database"}, "values": {"plasma_frequency_eV": 2.56, "rms_fermi_velocity_1e5_m_per_s": 2.9, "resistivity_times_mean_free_path_1e-16_ohm_m2": 23.8, "lowest_plasma_frequency_eV": 1.69, "highest_plasma_frequency_eV": 3.26, "resistivity_times_mean_free_path_along_best_axis_1e-16_ohm_m2": 15.4, "resistivity_times_mean_free_path_along_worst_axis_1e-16_ohm_m2": 47.6, "spin_polarisation_of_current_percent": -15}, "ground_state": {"method": "r²SCAN", "program": "dft", "energy_above_hull_meV_per_atom": 78, "magnetic_order": "ferromagnetic", "kind_of_order_is_decided_in_this_method": false}, "notes_on_the_results": {"notes": ["The plasma frequency is 3.26 eV along a, 2.48 along b and 1.69 along c, with a root mean square of 2.56.", "The resistivity times λ is 15.4 × 10⁻¹⁶ Ω m² along a, 25.0 along b and 47.6 along c, with a harmonic mean of 23.8.", "The mean plasma frequency is 1.66 eV for the majority spin and 1.94 eV for the minority spin, which add in squares. In these sums the two spins have 0.34 and 0.38 states per eV and atom, with root-mean-square velocities of 2.74 and 3.04 × 10⁵ m/s. With one relaxation time, the current's spin polarisation is 15%, in favour of the minority spin.", "The remaining notes are on the crystal's structure and ground state.", "DFT often gives a metal weak moments that the real one lacks, so this one's may not be real."]}, "run_times": {"this_property": ["r²SCAN single point with band energies, 8 runs (10 atoms, 351 k-points, spin-polarised): from 45 s (bands at 320 k-points) to 2.1 min (bands at 387 k-points) on 16 vCPUs, summing to 10 min.", "BoltzTraP2, band interpolation and Boltzmann transport, 4 runs (10 atoms, 15 bands): from 3 s (152 irreducible k-points) to 8 s (993 irreducible k-points) on 4 vCPUs (AMD EPYC), summing to 20 s.", "Together these used 2.8 vCPU-hours."]}}